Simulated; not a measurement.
{"formula": "Rb2CaVCl6", "space_group": "Fm-3m", "property": "refractive index and optical absorption", "method": {"name": "r²SCAN+U+rVV10 by independent particles, moved to HSE06's gap, without excitons, local fields, phonons or spin–orbit coupling", "program": "dft", "known_error": "We have no test on magnets, and in our tests on 54 other crystals with direct gaps over 1.2 eV, it missed the refractive index measured below the gap by 3% on average."}, "notes": ["In a magnet one shift for all transitions is crude, and those within an ion's own shell, which colour many such crystals, are missing. Its magnetic order, with its orbitals, has less symmetry than the given structure, and so adds to any difference between polarisations. Domains, or warmth, would average that part out.", "The onsets share the error of HSE06's gap. In our tests on 44 magnetic insulators of 3d metals, HSE06 missed the measured gap, mostly an edge of absorption, by 0.7 eV on average, and was usually too wide.", "The remaining notes are on the crystal's structure and ground state.", "In our tests on five chlorides and bromides, the gap in r²SCAN with a U was up to 1.5 eV too narrow.", "r²SCAN+U+rVV10 can choose the wrong magnetic order, or give one to a crystal that really has none."], "caution": "Some of these results are doubtful; see the notes after them.", "values": {"refractive_index_at_long_wavelengths": 1.69, "electronic_permittivity": 2.84, "refractive_index_at_589_nm": 1.71, "abbe_number": 45, "onset_of_direct_absorption_at_1_per_μm_eV": 5.24, "onset_above_band_gap_eV": 0.97, "onset_of_direct_absorption_at_10_per_μm_eV": 5.4, "direct_absorption_at_589_nm_per_μm": 0, "efficiency_of_an_ideal_solar_cell_0.5_μm_thick_by_direct_absorption_percent": 0.0}, "structure": {"cell": {"a": 10.278}, "sites": [["Rb", "8c", 0.25, 0.25, 0.25], ["Ca", "4a", 0, 0, 0], ["V", "4b", 0.5, 0.5, 0.5], ["Cl", "24e", 0.259, 0, 0]], "relaxed_in": "r²SCAN+U+rVV10 (U = 1 eV on V)", "starting_structure": "a calculated one from the Alexandria database"}, "ground_state": {"method": "r²SCAN+U+rVV10", "program": "dft", "energy_above_hull_meV_per_atom": 20, "magnetic_order": "antiferromagnetic"}, "notes_on_the_results": {"notes": ["Every transition is moved up by 1.07 eV, which makes the least direct gap 4.27 eV, as in HSE06. That is also its band gap.", "The transition across r²SCAN+U+rVV10's least direct gap is forbidden or nearly so: its Kane energy 2|p|²/m is under 0.01 eV. The first transition at that point whose mean Kane energy is 1 eV or more lies 2.74 eV higher.", "Direct absorption that is under 1 per μm, but can still matter in a thick piece, begins at the least direct gap of 4.27 eV.", "The polarisations' onsets lie close together: their spread, from where one reaches 1 per μm to where all do, is 0.02 eV.", "Up to 11 eV, the mean ε₂, smoothed by 0.1 eV, has 5 peaks, of which the lowest in energy and the most prominent are 0.43 at 5.4 eV, 0.71 at 6.0 eV, 4.2 at 8.5 eV and 3.8 at 9.7 eV.", "The order of its spins splits polarisations that the given structure makes alike, so the spread of the onsets is unsure, and the birefringence may owe something to that order."]}, "run_times": {"this_property": ["HSE06 single point with band energies (20 atoms, 18 k-points, bands at 5 k-points, spin-polarised): 48 s on 16 vCPUs (Intel Xeon).", "r²SCAN+U+rVV10 single point with independent-particle optics (20 atoms, 108 k-points, 200 bands, k·p interpolation between the k-points, spin-polarised): 2.7 min on 16 vCPUs (Intel Xeon).", "r²SCAN+U+rVV10 single point with independent-particle optics (20 atoms, 108 k-points, 1 k-point for the optics, 62 empty bands, spin-polarised): 45 s on 16 vCPUs (Intel Xeon).", "Together these used 67 vCPU-minutes."]}}